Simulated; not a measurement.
{"formula": "Sc2WO6", "space_group": "P4_2/mnm", "property": "point defect", "of": {"defect": "Sc on W's site"}, "method": {"name": "r²SCAN supercell at one k-point, searched from several starting structures in PBEsol, relaxed in VASP, given its energies by single points in our DFT code, corrected for its size, and set against HSE06's band edges", "program": "VASP 6.6.1 for the supercells' structures, with our DFT code for their energies, our DFT code for the band edges and the permittivity, and pydefect 0.10.1 for the correction", "known_error": "This sort of defect wasn't checked systematically, but donors' levels deeper than 0.1 eV were 0.4 eV from measured ones on average, and anion vacancies' 0.6 eV, and localised holes were up to 0.8 eV too deep; formation energies were 0.5 eV off for Schottky and Frenkel pairs, nearly all in halides, and a like calculation of neutral oxygen vacancies was 0.8 eV off. All those tests but the oxygen vacancies' had VASP's energies for the supercells, and not our DFT code's. The cells weren't relaxed again in our DFT code, which would usually change the energies only slightly. A capture's relaxation and emission peak are more sensitive to that."}, "notes": ["Charges from −1 to −3 were calculated, in a supercell of 72 atoms whose images lie 9.5 Å apart. There, at one mean-value k-point, away from Γ, VASP relaxed ten defect structures with PBEsol, and then, with r²SCAN, the best at each charge that the defect held. A relaxation stops, often at its first step in the second functional, once it is predicted to gain under 4 meV more in the first or 8 meV in the second, and that gain is counted. One that runs out of steps may have up to 50 meV left. The size correction (after Kumagai and Oba) uses a static permittivity of 34.", "Where Sc has a partly filled d or f shell, its levels are less sure, since r²SCAN misplaces such a shell.", "Only the nearest neighbours are listed, so longer bonds may be left out. In such a compound of W, HSE06's gap may be too wide as well as too narrow, and the levels' depths err with it. The edges' error also passes into the formation energies of charged states, and of those with a shallow or localised carrier.", "The remaining notes are on the crystal's structure and ground state.", "The gap in r²SCAN is typically 20 to 30% too narrow, by our tests.", "With spin–orbit coupling a gap in r²SCAN is usually too narrow, so it needn't be nearer the real one than the gap without."], "caution": "Some of these results are doubtful; see the notes after them.", "values": {"host_band_gap_eV": 3.93, "stable_charges": [-1, -2, -3], "further_charges_may_be_stable": true, "transition_levels": [{"charges": "-1/-2", "above_valence_band_eV": null, "below_conduction_band_eV": null}, {"charges": "-2/-3", "above_valence_band_eV": 0.93, "below_conduction_band_eV": 3.0, "kind": "hole localised at the defect"}], "formation_energy_with_fermi_level_at_valence_band_top_eV": {"-1": null, "-2": 7.31, "-3": 8.24}, "formation_energy_with_fermi_level_in_mid_gap_eV": 2.34, "growth_for_these_energies": {"favours_the_defect": "most", "chemical_potentials_from_elements_at_0_K_eV": {"Sc": -8.06, "W": -6.07}, "in_equilibrium_with": ["O₂ gas at 1000 K and 1 bar", "solid Sc₆WO₁₂ from Alexandria"]}, "opposite_growth": {"chemical_potentials_from_elements_at_0_K_eV": {"Sc": -5.37, "W": -0.68}, "in_equilibrium_with": ["solid Sc₆WO₁₂ from Alexandria", "solid W₁₇O₄₇ from the Materials Project"], "adds_to_formation_energy_eV": 2.69}, "unpaired_electrons": {"-2": 1, "-3": 0}, "capture_of_a_carrier": {"charge_before": -2, "captures": "electron", "zero_phonon_line_eV": 3.0, "relaxation_energy_eV": 1.02, "mean_phonon_energy_meV": 58, "huang_rhys_factor": 17.6, "classical_barrier_to_nonradiative_capture_eV": 0.97, "emission_peak_if_radiative_eV": 1.98, "emission_width_at_300_K_eV": 0.64}}, "structure": {"cell": {"a": 4.755, "c": 9.333}, "sites": [["Sc", "4e", 0, 0, 0.3336], ["W", "2a", 0, 0, 0], ["O", "4f", 0.2875, 0.2875, 0], ["O", "8j", 0.3102, 0.3102, 0.347]], "relaxed_in": "r²SCAN", "starting_structure": "a calculated one from the Alexandria database"}, "ground_state": {"method": "r²SCAN", "program": "our DFT code", "energy_above_hull_meV_per_atom": 9, "magnetic_order": "none"}, "notes_on_the_results": {"notes": ["Aligned by the mean electrostatic potential, HSE06's valence-band top lies 0.66 eV below r²SCAN's, and its conduction-band bottom 0.45 eV above r²SCAN's, whose gap is 2.81 eV with the supercell's settings. These values leave out spin–orbit coupling, which narrows the ground state's gap by 0.10 eV. Unless it is said below, a deep level stays put while those edges move, so its depth changes by that edge's shift.", "The formation energies and levels are from single points in our DFT code with r²SCAN, at the same k-point, on the structures that VASP relaxed: the perfect cell's and the defect's at charges of −1, −2 and −3, and also as the trapped hole distorts it. The elements' energies are our DFT code's too, as the chemical potentials are. The structures, the spins, the orbitals that decide which states count, the band masses and the relaxation that follows a capture are VASP's. So are r²SCAN's own gap and band edges above, and the energy by which the perfect crystal traps a carrier, which therefore compares only roughly with the energies here.", "The level (−1/−2) isn't given: a further hole may well be held like the one before it, but this method can't show how deeply. At the level (−2/−3) the hole is localised on a single O (one with 3 Sc neighbours). Its energy is taken from the orbital that it empties, in the distorted cell with that orbital filled, since r²SCAN would spread it out, and moves with the valence-band top from r²SCAN to HSE06. It isn't known whether the defect can turn positive.", "At a charge of −3, it has 6 O at 2.08 Å, where W had 6 O at 1.92 Å. At a charge of −2 the defect has the localised hole. 71% of its orbital is on one O. The O's 3 bonds to Sc, of 1.95 to 2.08 Å, lengthen by between 0.08 and 0.14 Å.", "At a charge of −2 the defect can capture an electron from the conduction-band bottom, which frees 3.00 eV. The atoms then move, by 2.0 amu^½ Å in mass-weighted distance, and give 1.02 eV to phonons, so the emission peaks at 1.98 eV. Of that relaxation, 0.35 eV is the correction for the cell's size, mostly for the ions' polarisation beyond it. The motion and its forces are only those within the cell. By the forces that set off that motion, the phonons' mean energy is 58 meV, and so the Huang–Rhys factor is 18. That makes the band 0.57 eV wide at half its height in the cold, and 0.64 eV at 300 K. The two states' parabolas cross 0.97 eV up, which is the classical barrier to capture without light. Any error in HSE06's gap passes into these energies. Stiff modes rule the phonons' mean energy, so the Huang–Rhys factor is a lower bound. The electron is taken from its band's edge, though by this method it first traps itself in this crystal, by 0.53 eV, which would lower the zero-phonon line by as much. In our tests in GaN, this method's emission peaks were 0.15 to 0.9 eV too low.", "These further numbers aren't settled. By r²SCAN's own states, at −1, −2 and −3, without the trapped one, (−1/−2) lies 0.06 eV inside the valence band. A carrier in a wide orbital is counted from its band edge there, and moves with it from r²SCAN to HSE06. The energy of so spread a hole depends on the cell. At its one k-point, the perfect crystal's highest filled level lies 0.13 eV below the valence-band top.", "By this method a hole also traps itself in the perfect crystal, by 0.43 eV, so no more than the rest of its depth binds it to the defect. Whether a charge more positive than −1 is stable isn't known, since that turns on an energy that this method can't give.", "These numbers aren't settled, and are only for information. With the Fermi level at the valence-band top, the formation energy came out at 7.19 eV or less at a charge of 0 and 7.21 eV or less at −1. A bound isn't a run's energy, but that of the next charge with a weakly bound carrier added.", "O₂ is taken as no richer than at 1000 K and 1 bar, and all else is at 0 K. With the Fermi level less than 1.18 eV below the conduction-band bottom its energy is below zero, so it would form until it had pushed the Fermi level back.", "The remaining notes are on the crystal's structure and ground state.", "The crystal lies 9 meV per atom above another structure of this formula, one built by analogy with a form of Sc₂TeO₆, in space group P321."]}, "run_times": {"this_property": ["Our DFT code, r²SCAN single point, 6 runs: from 6 s (18 atoms, 75 k-points) to 66 s (72 atoms, 1 k-point, spin-polarised, charged cell) on 4 vCPUs, summing to 4.5 min.", "Our DFT code, HSE06 single point with band energies (18 atoms, 75 k-points, bands at 3 k-points): 92 s on 16 vCPUs (AMD EPYC).", "Our DFT code, r²SCAN single point with band energies (18 atoms, 108 k-points, bands at 4 k-points): 9 s on 4 vCPUs (AMD EPYC).", "Our DFT code, r²SCAN DFPT Γ-point phonons, permittivity and Born charges with their ground state (18 atoms, 64 k-points, further k-points of its own for the field's response): 36 s on 16 vCPUs (AMD EPYC).", "pydefect, finite-size charge corrections, 19 runs: 2 to 4 s each on 4 vCPUs, summing to 55 s.", "Our DFT code, r²SCAN single point with band energies (18 atoms, 108 k-points, bands at 14 k-points): 34 s on 4 vCPUs (Intel Xeon).", "Its runs, timed or not, include those on the perfect crystal, and any on an element, but not those behind its hull of competing phases."]}}